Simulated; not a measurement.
{"formula": "KIrCl6", "space_group": "C2/c", "property": "band gap", "method": {"name": "HSE06, without phonons or spin–orbit coupling", "program": "dft", "known_error": "In our one test on a magnet of a 4d or 5d metal HSE06's gap was about 2 eV wider than the measured one, and in 44 magnetic insulators of 3d metals it missed by 0.7 eV on average."}, "notes": ["Whether the gap is direct is judged in the zone of the magnetic cell, which is twice as large as the crystal's primitive cell and folds its bands.", "HSE06 with spin–orbit coupling isn't set up here for magnets.", "Spin–orbit coupling, which is left out, may change this gap.", "An atomic sphere holds only a third to three quarters of a 4d or 5d ion's spin.", "The remaining notes are on the crystal's structure and ground state.", "The ground state's band edges weren't searched for again with spin–orbit coupling, so its gap with that may be too wide. The ground state's two gaps alone don't show whether spin–orbit coupling has inverted the bands.", "The magnetic orders were compared without spin–orbit coupling, which is strong on Ir, and can change which is lowest.", "r²SCAN+rVV10 can choose the wrong magnetic order, or give one to a crystal that really has none."], "caution": "The crystal's structure or ground state is in some doubt; see the notes after the results.", "structure": {"cell": {"a": 9.379, "b": 8.032, "c": 11.067, "beta": 97.95}, "sites": [["K", "4e", 0, 0.4943, 0.25], ["Ir", "4c", 0.25, 0.25, 0], ["Cl", "8f", 0.0244, 0.1739, 0.9154], ["Cl", "8f", 0.1792, 0.4753, 0.5151], ["Cl", "8f", 0.1921, 0.1896, 0.193]], "relaxed_in": "r²SCAN+rVV10", "starting_structure": "a calculated one from the Alexandria database"}, "values": {"band_gap_eV": 1.21, "gap_type": "direct", "least_direct_gap_eV": 1.21, "band_gap_with_spin_orbit_eV": null, "sizes_of_the_largest_moments_within_atomic_spheres_μB": {"Ir": 0.99, "Cl": 0.13}}, "ground_state": {"method": "r²SCAN+rVV10", "program": "dft", "energy_above_hull_meV_per_atom": 23, "band_gap_eV": 0.21, "band_gap_with_spin_orbit_eV": 0.3, "magnetic_order": "antiferromagnetic"}, "notes_on_the_results": {"notes": ["The remaining notes are on the crystal's structure and ground state.", "By the formula's charges, its Ir has four 5d electrons, and in an octahedron spin–orbit coupling usually leaves such an ion with no moment (J = 0). So the real crystal may well have no moments on Ir, and no order of them. In our tests K₂OsBr₆ and Ba₂YIrO₆ kept their moments even with the coupling, though both are really non-magnetic (Warzanowski et al., doi:10.1103/PhysRevB.108.125120, 2023; and Hammerath et al., arXiv:1707.06027, 2017)."]}, "run_times": {"this_property": ["HSE06 single point with band energies, 2 runs (32 atoms, 12 k-points, bands at 7 k-points, spin-polarised): 45 to 52 s each on 32 vCPUs (AMD EPYC)."]}}